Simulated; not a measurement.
{"formula": "C16H17ClO4", "space_group": "P-1", "property": "band gap", "method": {"name": "HSE06, without phonons or spin–orbit coupling, but for the values that name the coupling", "program": "dft", "known_error": "In our tests on crystals of molecules or rare-gas atoms, HSE06's gap was 2 to 4.6 eV narrower than our G₀W₀'s and 3.8 narrower than one measured band gap, though 0.3 above one edge of absorption."}, "notes": ["HSE06's band edges were sought on its k-mesh, at points where the ground state's bands lie at or near their edges, and where its own levels pointed to a narrower gap. So a place that symmetry doesn't fix is usually taken from those bands, and is only rough.", "Coordinates of k are in the reciprocal axes of the conventional cell."], "structure": {"cell": {"a": 8.936, "b": 9.42, "c": 9.517, "alpha": 74.71, "beta": 72.57, "gamma": 74.08}, "sites": [["C", "2i", 0.0221, 0.1961, 0.3075], ["C", "2i", 0.092, 0.0501, 0.2834], ["C", "2i", 0.0936, 0.3167, 0.2244], ["C", "2i", 0.114, 0.5082, 0.6514], ["C", "2i", 0.1548, 0.2389, 0.791], ["C", "2i", 0.1651, 0.3425, 0.6556], ["C", "2i", 0.2096, 0.0852, 0.7942], ["C", "2i", 0.2313, 0.2891, 0.5217], ["C", "2i", 0.2349, 0.0232, 0.1748], ["C", "2i", 0.2392, 0.2856, 0.1183], ["C", "2i", 0.2545, 0.7568, 0.2291], ["C", "2i", 0.2768, 0.0339, 0.6592], ["C", "2i", 0.287, 0.1365, 0.5226], ["C", "2i", 0.3101, 0.1417, 0.093], ["C", "2i", 0.3398, 0.7806, 0.7866], ["C", "2i", 0.4432, 0.6952, 0.3739], ["H", "2i", 0.0339, 0.9595, 0.3519], ["H", "2i", 0.0876, 0.7865, 0.6055], ["H", "2i", 0.1024, 0.2785, 0.896], ["H", "2i", 0.1018, 0.5701, 0.5394], ["H", "2i", 0.1261, 0.7706, 0.2417], ["H", "2i", 0.2028, 0.5498, 0.6796], ["H", "2i", 0.2001, 0.0071, 0.901], ["H", "2i", 0.2193, 0.7724, 0.857], ["H", "2i", 0.2393, 0.3688, 0.4152], ["H", "2i", 0.3236, 0.6659, 0.169], ["H", "2i", 0.3381, 0.0945, 0.419], ["H", "2i", 0.4014, 0.6727, 0.7544], ["H", "2i", 0.4077, 0.8096, 0.8496], ["H", "2i", 0.4213, 0.1221, 0.008], ["H", "2i", 0.4486, 0.6599, 0.4909], ["H", "2i", 0.5115, 0.605, 0.3123], ["H", "2i", 0.4955, 0.7946, 0.324], ["O", "2i", 0.0358, 0.4618, 0.2406], ["O", "2i", 0.2781, 0.7279, 0.3726], ["O", "2i", 0.3107, 0.8862, 0.1359], ["O", "2i", 0.3331, 0.8865, 0.6501], ["Cl", "2i", 0.3322, 0.4328, 0.0139]], "relaxed_in": "r²SCAN+rVV10", "starting_structure": "a measured one from the Crystallography Open Database"}, "values": {"band_gap_eV": 4.5, "gap_type": "direct", "valence_top_at": "near k = (0.3, −0.3, 0.03)", "conduction_bottom_at": "near k = (0.3, −0.3, 0.03)", "least_direct_gap_eV": 4.5, "band_gap_with_spin_orbit_eV": 4.5}, "ground_state": {"method": "r²SCAN+rVV10", "program": "dft", "energy_above_hull_meV_per_atom": 243, "band_gap_eV": 3.66, "magnetic_order": "none"}, "notes_on_the_results": {"notes": ["The valence bands are as high at the zone-boundary point k = (0, 0.5, 0), to within 0.01 eV.", "The conduction bands are as low at the zone-boundary point k = (0.5, 0, 0), to within 0.01 eV.", "Spin–orbit coupling doesn't change the gap in r²SCAN on this structure, and so is taken not to change HSE06's.", "The remaining notes are on the crystal's structure and ground state.", "Its volume ends 6% smaller than in the measured structure from which it began. The calculation leaves out thermal and zero-point expansion."]}, "run_times": {"this_property": ["HSE06 single point with band energies (76 atoms, 8 k-points, bands at 6 k-points): 61 s on 32 vCPUs (Intel Xeon).", "r²SCAN single point, 2 runs (76 atoms): 17 s (18 k-points) and 72 s (60 k-points) on 16 vCPUs (Intel Xeon).", "r²SCAN single point with band energies, 3 runs (76 atoms, 18 k-points): from 14 s (bands at 24 k-points) to 54 s (bands at 69 k-points) on 16 vCPUs (Intel Xeon), summing to 99 s.", "r²SCAN+SOC single point with band energies (76 atoms, 18 k-points, with a search for the band edges over many further k-points): 66 s on 16 vCPUs (Intel Xeon).", "Together these used 1.7 vCPU-hours.", "Of these, the runs added for a study of the band edges with spin–orbit coupling (methods run: r²SCAN, r²SCAN+SOC) used 68 vCPU-minutes.", "A calculation may also rest on runs that weren't added for it."]}}